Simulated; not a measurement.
{"formula": "La4N2Se3", "space_group": "C2/c", "property": "relaxed structure and formation energy", "method": {"name": "r²SCAN+rVV10", "program": "dft", "known_error": "On compounds with a large volume per atom in our tests, it missed measured formation enthalpies by 0.06 eV per atom and volumes by 1.7% on average. Its competing phases and elements may have used any of our builds. Put on one zero, their energies agreed within 0.13 meV per atom in nine of ten, but about one magnetic run in fifty ended in another state."}, "notes": ["A learned potential took the relaxation's first steps, and DFT finished it. No distortion of lower symmetry was looked for, except any that an order of spins or orbitals brings, so the crystal may be unstable against one.", "The hull is built from a list of measured and predicted phases of these elements, in the same method. Most of those were relaxed by a learned potential and then loosely by DFT, which in a few left the potential's cell as it was.", "A label such as La1 counts that element's sites, in the structure's order.", "The formation energy is relative to double hcp La, N₂ molecules and trigonal Se.", "The gap in r²SCAN+rVV10 is typically 20 to 30% too narrow, by our tests."], "structure": {"cell": {"a": 13.347, "b": 10.342, "c": 6.57, "beta": 89.96}, "sites": [["La", "8f", 0.1255, 0.1816, 0.0295], ["La", "8f", 0.1647, 0.422, 0.5741], ["N", "8f", 0.2058, 0.3745, 0.9164], ["Se", "4e", 0, 0.4031, 0.25], ["Se", "8f", 0.1162, 0.1308, 0.5356]], "relaxed_in": "r²SCAN+rVV10", "before_relaxation": {"source": "a calculated one from the Materials Project", "space_group": "C2/c", "cell": {"a": 13.395, "b": 10.356, "c": 6.619, "beta": 90.19}, "sites": [["La", "8f", 0.1263, 0.1819, 0.0294], ["La", "8f", 0.1647, 0.4224, 0.575], ["N", "8f", 0.2059, 0.3745, 0.9159], ["Se", "4e", 0, 0.4032, 0.25], ["Se", "8f", 0.117, 0.1311, 0.5344]]}}, "values": {"formation_energy_eV_per_atom": -2.159, "energy_above_hull_meV_per_atom": 0, "cohesive_energy_eV_per_atom": 6.0, "band_gap_eV": 1.88, "gap_is_direct": false, "least_direct_gap_eV": 1.91, "density_g_per_cm3": 6.01, "volume_Å3_per_atom": 25.19, "magnetic_order": "none", "dimensions_of_bonding": 3, "is_polar": false, "nearest_neighbours_Å": {"La–N": 2.35, "La–Se": 3.06}, "neighbours": {"La1": "2 N at 2.35 and 2.38 Å (80° apart) and 5 Se at 3.19 to 3.37 Å", "La2": "2 N at 2.37 and 2.41 Å (123° apart) and 4 Se (1 at 3.06, 2 at 3.07 and 1 at 3.09 Å) [distorted LaN₂Se₄ trigonal prism]", "N": "4 La at 2.35 to 2.41 Å", "Se1": "6 La (4 at 3.07 and 2 at 3.19 Å)", "Se2": "6 La at 3.06 to 3.37 Å"}, "shortest_distances_of_other_pairs_Å": {"La–La": 3.63}, "lowest_mixture_of_other_formulas": [{"formula": "La3NSe3", "space_group": "Pnma", "share_of_atoms": 0.778, "formation_energy_eV_per_atom": -2.241, "structure_is_by_analogy": true}, {"formula": "LaN", "space_group": "I4mm", "share_of_atoms": 0.222, "formation_energy_eV_per_atom": -1.593, "structure_is_from": "our own calculations"}], "energy_above_that_mixture_meV_per_atom": -62}, "notes_on_the_results": {"notes": ["Through its 2 N and 5 Se, La1 shares a face with 1 La, edges with 11 La, and corners with 6 La. Through its 2 N and 4 Se, La2 shares edges with 10 La, and corners with 6 La (La–Se–La 103 to 173°).", "The LaN in the mixture lies 10 meV per atom below a measured form, which is in space group Fm-3m (COD 1537959).", "Another structure of this formula, one built by analogy with a form of Ce₄N₂Se₃, in space group Pnma, lies 2 meV per atom below the crystal, which counts as a tie, and has nearly the same volume.", "The relaxed crystal is itself among the listed phases, one from the Materials Project, and the Materials Project or the COD lists a sample in its space group.", "No moments survive from a start with parallel spins.", "The band gap is indirect, from a point near k = (0.78, 0.31, −0.07) to a point near k = (0, 0.44, 0). At their nearest, the two edges' k-points lie 0.20 Å⁻¹ apart. The least direct gap lies at a point near k = (0, 0.57, 0). Here k is in the reciprocal axes of the conventional cell."]}, "run_times": {"relaxation_and_ground_state": ["r²SCAN+rVV10 single point, 2 runs (18 atoms): 7 s (24 k-points, spin-polarised) and 15 s (90 k-points) on 16 vCPUs (AMD EPYC).", "r²SCAN+rVV10 relaxation (18 atoms, 24 k-points, 6 steps): 7 s on 16 vCPUs (AMD EPYC).", "r²SCAN+rVV10 single point with band energies, 4 runs (18 atoms, 24 k-points): from 11 s (bands at 66 k-points) to 16 s (bands at 30 k-points) on 16 vCPUs (AMD EPYC), summing to 52 s.", "Together these used 22 vCPU-minutes."]}}